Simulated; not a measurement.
{"material": "amorphous Ti₆₀Ca₄₀", "nominal_atomic_percent": {"Ca": 40.0, "Ti": 60.0}, "how_its_cells_were_made": "The learned potential PET-MAD-S 1.6 cooled 6 melts of about 100 atoms (starting temperature 1600 to 1800 K) at 17 to 20 K/ps, with its pressure corrected to DFT's, to 45% of their starting temperature, and then to 300 K in a few ps. VASP, in r²SCAN at one k-point, without spin, then relaxed each glass's atoms and volume at 0 K. So fast a quench leaves more disorder than a real glass has, and the composition may really crystallise or unmix.", "caution": "Some of these results are doubtful; see the notes after them.", "cell": "Number 3 of 6. One cell's values scatter about the glass's.", "atoms_in_the_cell": {"Ca": 40, "Ti": 60}, "structure": {"method": "A learned potential's quench, relaxed in r²SCAN by VASP.", "cubic_cell_side_angstrom": 13.945, "positions_angstrom": {"Ca": [[1.14, 9.28, 9.75], [8.56, 8.79, 11.84], [1.84, 12.94, 11.42], [2.93, 9.87, 2.91], [4.77, 8.44, 10.66], [13.25, 12.21, 0.17], [8.53, 1.91, 4.64], [8.46, 12.45, 9.54], [7.15, 12.89, 6.01], [12.9, 9.29, 2.54], [3.72, 1.55, 13.24], [5.01, 1.52, 3.44], [2.02, 3.65, 1.56], [9.86, 12.31, 12.8], [0.07, 6.49, 0.23], [2.18, 9.54, 13.35], [7.22, 9.26, 8.07], [6.13, 12.13, 2.22], [4.99, 6.13, 3.29], [1.52, 6.78, 3.62], [9.23, 10.06, 1.59], [10.95, 13.13, 6.75], [10.94, 8.62, 8.69], [12.14, 8.84, 12.38], [3.49, 8.69, 6.8], [9.98, 10.05, 5.19], [6.01, 8.63, 0.62], [13.63, 12.54, 4.06], [6.75, 3.91, 1.46], [7.39, 0.76, 0.02], [12.31, 11.89, 9.99], [2.37, 13.44, 1.78], [4.59, 12.46, 8.83], [13.8, 9.43, 6.22], [6.39, 9.38, 4.54], [10.29, 13.47, 2.79], [3.58, 12.41, 5.28], [5.71, 12.0, 12.3], [0.94, 12.89, 7.6], [3.96, 5.82, 13.41]], "Ti": [[1.5, 3.16, 7.04], [2.56, 1.42, 8.91], [6.12, 3.42, 12.09], [8.28, 4.37, 7.02], [13.58, 6.56, 8.52], [5.42, 6.0, 8.1], [9.39, 3.44, 9.85], [11.56, 3.23, 12.45], [8.5, 1.63, 8.08], [10.78, 2.41, 7.22], [10.71, 7.36, 1.3], [13.77, 1.62, 2.66], [12.85, 4.08, 6.82], [9.89, 2.76, 0.79], [2.69, 6.07, 8.87], [9.15, 6.87, 6.07], [8.81, 3.94, 12.55], [2.77, 3.58, 10.9], [12.56, 3.65, 1.09], [1.42, 6.2, 11.11], [9.81, 1.37, 12.0], [3.8, 1.62, 6.44], [0.27, 3.98, 12.16], [3.97, 3.65, 8.27], [12.74, 1.6, 5.3], [1.44, 1.29, 5.08], [10.82, 5.66, 13.4], [8.33, 7.24, 3.01], [12.6, 5.79, 11.01], [7.41, 1.36, 10.55], [0.22, 3.8, 4.46], [13.26, 1.53, 8.05], [4.83, 1.84, 10.31], [10.74, 7.23, 3.97], [3.71, 5.56, 6.21], [10.9, 5.5, 8.15], [5.77, 3.69, 6.01], [12.48, 5.61, 3.21], [9.97, 5.03, 2.25], [6.67, 6.44, 6.05], [0.52, 1.76, 10.6], [10.84, 0.99, 9.51], [12.41, 0.61, 11.81], [6.75, 3.77, 9.4], [7.23, 5.86, 11.49], [5.97, 1.48, 7.96], [10.71, 4.72, 5.21], [0.67, 4.21, 9.41], [8.18, 6.26, 8.89], [11.7, 1.09, 0.36], [4.8, 5.26, 10.47], [8.04, 4.88, 4.39], [12.46, 6.62, 5.96], [1.14, 5.83, 6.51], [2.94, 3.52, 4.74], [12.11, 3.32, 9.73], [8.33, 6.3, 0.31], [10.0, 5.94, 10.81], [11.4, 2.81, 3.32], [0.19, 1.61, 13.61]]}}, "density": {"method": "The volume that VASP's r²SCAN gave after the learned potential's quench.", "known_error": "Against 31 measured amorphous metals it was 3% high on average, and its root-mean-square error in a change was 9%.", "g_per_cm3": 2.74}, "resistivity": {"method": "Calculated by the Kubo–Greenwood formula, in r²SCAN without spin, by our plane-wave PAW DFT code, at 500 eV on a shifted 3×3×3 mesh. The formula's delta function is broadened to a half-width of 0.1 eV at 1/e of its height. The conductivity is averaged over the axes. The structure is VASP's relaxed one, with no thermal motion, so the temperature enters only by the Fermi function. Spin–orbit coupling, localisation beyond the cell, and a real sample's impurities, voids and surfaces are left out.", "known_error": "It narrowly missed our bar on 93 measured amorphous metals with under 40% of Mn, Fe and Co. It was about 10% low on average, and the root-mean-square error of the logarithm was 26% (32% among films), against 53% for one constant. By a split made afterwards, the 71 that are based on transition metals give 21% against 28%, with 83% of clearly different pairs in the right order, where our bar is 85%. All ten that measure over 300 µΩ cm came out at 0.4 to 0.7 of that. Only one of the 93 held nitrogen, and none was a boride or phosphide of an early transition metal.", "at_300_k_microohm_cm": 208.0, "at_other_broadenings_microohm_cm": {"0.05 eV": 206.0, "0.2 eV": 204.0, "0.4 eV": 199.0}, "notes_on_the_results": {"cautions": ["The ten checked alloys that were calculated at over 200 µΩ cm came out at 0.5 to 1.4 of their measured values, and mostly too low."]}}, "density_of_states": {"method": "Our sums over the same levels, in r²SCAN without spin, by our plane-wave PAW DFT code, each broadened by exp(−x²/s²) with s = 0.15 eV, and counting both spins.", "known_error": "It wasn't checked against measurements. A measured Sommerfeld coefficient is larger than the bare one, by the electrons' coupling to vibrations and spins.", "at_the_fermi_level_per_ev_and_atom": 1.2}, "notes_on_the_results": {"caution": ["Some or all of this alloy's cells have partly unmixed, into domains about as wide as a cell. So the values can depend on the cell's size, and needn't be a uniform glass's."]}, "run_times": ["r²SCAN ground state and Kubo–Greenwood sums in our DFT code (100 atoms): 540 s on 16 vCPUs (AMD EPYC)."]}